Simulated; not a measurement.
{"formula": "Cs2K3TlF6", "space_group": "C2/m", "property": "refractive index and optical absorption", "method": {"name": "r²SCAN by independent particles, moved to HSE06's gap, without excitons, local fields, phonons or spin–orbit coupling", "program": "dft", "known_error": "In our tests on 54 crystals with direct gaps over 1.2 eV, it missed the refractive index measured below the gap by 3% on average, while Abbe numbers were about a quarter too high, and absorption near the edge was often only half the measured."}, "notes": ["If p, d or f levels of Tl form a band edge, spin–orbit coupling mixes them, which can shrink the spread between polarisations.", "The onsets share the error of HSE06's gap. In our tests on ten halides of Tl or Pb, HSE06 without spin–orbit coupling missed the measured gap by 0.3 eV on average, either way.", "In our tests on five halides of Tl or Pb, HSE06's gap with the coupling was 0.4 to 1.0 eV narrower than the measured one.", "Coordinates of k are in the reciprocal axes of the conventional cell.", "The remaining notes are on the crystal's structure and ground state.", "Without spin–orbit coupling, the gap in r²SCAN of a halide of Tl or Pb is typically about 10% too narrow.", "With spin–orbit coupling a gap in r²SCAN is usually too narrow, so it needn't be nearer the real one than the gap without."], "caution": "Some of these results are doubtful; see the notes after them.", "values": {"refractive_index_at_long_wavelengths": 1.57, "electronic_permittivity": 2.46, "refractive_index_at_589_nm": 1.59, "refractive_index_at_589_nm_by_polarisation": {"at 30° from c": 1.58, "at 43° from a": 1.59, "along b": 1.59}, "birefringence_at_long_wavelengths": 0.013, "birefringence_at_589_nm": 0.016, "abbe_number": 43, "onset_of_direct_absorption_at_1_per_μm_eV": 5.39, "onset_above_band_gap_eV": 0.02, "onset_of_direct_absorption_at_10_per_μm_eV": 5.39, "direct_absorption_at_589_nm_per_μm": 0, "efficiency_of_an_ideal_solar_cell_0.5_μm_thick_by_direct_absorption_percent": 0.0}, "structure": {"cell": {"a": 17.279, "b": 3.938, "c": 7.952, "beta": 103.54}, "sites": [["Cs", "4i", 0.3335, 0, 0.1704], ["K", "2a", 0, 0, 0], ["K", "4i", 0.3357, 0, 0.6655], ["Tl", "2c", 0, 0, 0.5], ["F", "4i", 0.1576, 0, 0.1017], ["F", "4i", 0.1675, 0, 0.5602], ["F", "4i", 0.4939, 0, 0.7529]], "relaxed_in": "r²SCAN", "starting_structure": "a calculated one from the Alexandria database"}, "ground_state": {"method": "r²SCAN", "program": "dft", "energy_above_hull_meV_per_atom": 31, "magnetic_order": "none"}, "notes_on_the_results": {"notes": ["Every transition is moved up by 0.78 eV, which makes the least direct gap 5.39 eV, as in HSE06. That is also its band gap, to within 0.02 eV.", "The transition across r²SCAN's least direct gap, at the zone-boundary point k = (0.5, 0.5, −0.5), is allowed: its Kane energy 2|p|²/m is 1.96 eV, as a mean over polarisations.", "Some polarisation reaches 1 per μm at 5.39 eV, and at 6.09 eV all of them do, a spread of 0.70 eV. The first polarisation lies along b and the last at 14° from a, 90° apart.", "Up to 12 eV, the mean ε₂, smoothed by 0.1 eV, has 5 peaks, of which the lowest in energy and the most prominent are 1.8 at 6.4 eV, 1.7 at 7.6 eV, 1.8 at 9.9 eV and 1.6 at 10.8 eV.", "Spin–orbit coupling, which is left out, narrows the least direct gap by 0.29 eV, and may move the onsets by as much."]}, "run_times": {"this_property": ["HSE06 single point with band energies (12 atoms, 30 k-points, bands at 4 k-points): 23 s on 16 vCPUs (Intel Xeon).", "r²SCAN single point with independent-particle optics (12 atoms, 80 k-points, 100 bands, k·p interpolation between the k-points): 83 s on 4 vCPUs (Intel Xeon).", "r²SCAN single point with independent-particle optics (12 atoms, 80 k-points, 1 k-point for the optics, 29 empty bands): 32 s on 4 vCPUs (Intel Xeon).", "Together these used 14 vCPU-minutes."]}}